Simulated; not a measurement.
{"material": "amorphous SiO₂/largely crystalline HfO₂ with an oxide layer of 50% Mg and 50% V, at 3.6×10¹⁴ cations/cm²", "family": "thinner and thicker dipole layers between amorphous silica and largely crystalline hafnia", "design": {"dopant": "V", "codopant": "Mg", "share": 50, "cations": 4}, "added_cations_1e14_per_cm2": {"Mg": 1.81, "V": 1.81}, "method": "Learned potentials made this structure. NEP89 quenched the two films, and PET-MAD relaxed them, and then, with every mass set to 25 u, melted the middle of the stack at 5000 K, held it at 3200 K for 4.5 ps, cooled it to 1400 K in 9 ps and then to 100 K, and relaxed it. r²SCAN at 500 eV (PAW, Γ point, dipole correction) then relaxed it for up to 12 steps, towards 0.12 eV/Å. Atoms tagged 0 stayed where the potentials put them, and those tagged 2 moved as one body. The undoped stacks' and crystalline oxides' values were calculated beforehand in the DFT code, with the same PAW files. A threshold shift is the vacuum step of a blank, which is the same stack with a layer of HfO₂, less this stack's. The blank's layer has as many cations as this one. What HSE06 adds to the blank is taken from a blank with eight. No cell was tested for whether bonds still join the silica to the hafnia.", "check_against_measurements": "At this dose the method failed its check. With La, Al and Y, mean shifts from the blank were 0.165 V off, where predicting no shift gives 0.166, though the three came out in the measured order. From the stack with no layer, which wasn't the check's zero, they were 0.05 V off. The measured values were interpolated or scaled from other doses, and the other elements and quantities are unchecked at this one. Measured with Mg alone, in other stacks: −0.2 V (Ritzenthaler et al., ICICDT 2015) and −0.5 V (Sato et al., VLSI Symposium 2008), both at unknown doses. No measured shift was compared for V.", "limits": "There is no silicon channel, gate metal or fixed charge, and the layer was put at the interface by hand. The potentials have no explicit long-range electrostatics. PET-MAD's energies favour large dipoles more than r²SCAN's do, so it probably exaggerates differences between layers. The slab's free faces can set its gap. The melt's height is fixed by an assumed volume for each oxide, which the added thickness mostly repeats.", "note": "This is one small glass. Its step scatters from glass to glass by 0.6 to 1.2 V, depending on the layer, so only the mean of many is a prediction. A state's shares are as the DFT code divides it among the atoms, and another division would give other shares.", "zero_of_the_shifts": "The blank only adds HfO₂ to HfO₂, which should shift nothing, yet its vacuum step lies 0.21 ± 0.05 V from that of the stack with no layer, for an unknown cause. So the zero of these shifts is unsure by about that much, and those from the blank were mostly more negative than the measured ones. This layer's mean shift is negative from the blank and positive from the stack with no layer, so the calculation doesn't show which way it moves a threshold.", "threshold_shift_of_all_cells_V": {"mean": -0.188, "standard_error": 0.069, "cells": 125, "mean_from_the_stack_with_no_layer": 0.022}, "r2SCAN": {"vacuum_step_hafnia_less_silica_eV": -0.411, "slab_gap_eV": 1.857, "highest_filled_state_shares": {"O": 0.96, "Si": 0.0, "Hf": 0.04, "Mg": 0.0, "V": 0.0}, "lowest_empty_state_shares": {"O": 0.25, "Si": 0.0, "Hf": 0.02, "Mg": 0.0, "V": 0.72}, "threshold_shift_V": -0.977, "largest_force_left_eV_per_angstrom": 0.111, "dopants": {"Mg": {"effective_coordination_number": 5.29, "oxygen_bond_angstrom": 2.049, "share_of_its_oxygens_on_Si": 0.4, "share_of_its_oxygens_on_Hf": 0.5}, "V": {"effective_coordination_number": 4.27, "oxygen_bond_angstrom": 1.767, "share_of_its_oxygens_on_Si": 0.12, "share_of_its_oxygens_on_Hf": 0.5}}, "Si_O_Si_bridges": 44, "oxygens_on_one_Si": 8, "O_O_bonds": 0}, "structure_from_the_learned_potentials": {"cell_angstrom": [10.5, 10.5, 28.0], "elements": "O O Si O Si O O O O O Si Si O O O O O O O Si O O Si O O O O O Si O O O O Si O Si O Si O O Si O O O Si O O O Si O Si Si Si Si Si O O O O O O O O O Si Si Si Si O Si O Si O O O Hf O O O O O O O Hf Hf O O O O O Hf Hf O O O O O O Hf Hf O O Hf O Hf O O Hf Hf O Hf Hf O O Hf O Hf O O Hf O O O O O O Hf O Hf O O Hf O O O Hf O Hf Hf O O Hf Hf O Mg O V O O O O O V O Mg", "tags": "11101100100001111100010011001010101110101001101101000000001100000111111121221212111222211121221111211111122112211222122221212222112211121122211211111111111", "positions_angstrom": [[2.314, 3.744, 12.489], [10.216, 4.692, 9.646], [2.127, 0.585, 9.651], [2.556, 7.418, 8.849], [10.354, 1.4, 11.575], [8.969, 2.498, 15.091], [2.048, 0.667, 8.022], [3.734, 3.728, 6.089], [1.674, 9.549, 9.97], [0.396, 8.59, 7.805], [4.088, 7.032, 8.499], [5.14, 9.681, 6.97], [4.251, 5.845, 7.412], [10.37, 10.398, 12.196], [5.13, 0.135, 12.114], [7.582, 4.076, 12.829], [0.198, 7.313, 10.071], [0.731, 5.523, 11.886], [7.866, 5.01, 7.7], [4.957, 4.532, 6.773], [5.914, 10.472, 8.172], [8.254, 0.004, 9.336], [1.022, 4.642, 8.663], [4.654, 8.32, 7.709], [6.33, 1.58, 10.378], [6.499, 9.034, 10.468], [7.579, 8.41, 8.0], [7.849, 2.363, 8.439], [10.404, 2.085, 14.451], [9.134, 9.117, 5.928], [10.452, 2.434, 12.84], [1.551, 3.405, 7.751], [7.119, 4.256, 10.102], [1.189, 8.236, 9.153], [6.502, 8.764, 13.325], [10.115, 5.945, 10.71], [4.533, 8.122, 11.845], [7.139, 3.821, 8.519], [3.41, 5.9, 11.805], [9.204, 5.132, 5.557], [2.216, 4.942, 11.402], [6.347, 9.361, 5.894], [3.873, 10.435, 6.297], [2.221, 4.769, 9.792], [5.772, 9.171, 11.951], [7.524, 7.031, 5.813], [6.076, 5.93, 11.935], [1.063, 1.527, 10.472], [2.306, 0.413, 6.439], [3.629, 1.014, 10.134], [7.704, 5.474, 6.151], [7.001, 9.549, 8.995], [0.225, 5.644, 5.944], [2.143, 3.384, 6.209], [7.676, 8.526, 6.375], [5.615, 3.677, 7.99], [6.231, 4.824, 5.745], [2.024, 1.841, 5.705], [4.946, 6.575, 9.749], [8.974, 1.886, 10.883], [0.423, 7.21, 5.488], [0.58, 5.734, 7.538], [1.295, 9.807, 5.773], [1.266, 4.502, 5.38], [0.193, 8.676, 6.213], [4.761, 6.623, 11.346], [7.349, 4.991, 11.534], [7.851, 1.491, 9.808], [8.647, 5.992, 11.318], [3.615, 2.988, 13.26], [4.603, 2.701, 11.996], [4.903, 1.371, 11.111], [9.23, 6.885, 20.786], [0.541, 8.94, 18.318], [7.48, 9.638, 22.559], [5.732, 8.349, 22.179], [3.935, 7.154, 14.785], [2.234, 4.365, 20.596], [2.495, 9.168, 16.078], [3.984, 1.955, 22.618], [2.186, 0.994, 16.871], [1.031, 3.085, 15.053], [3.099, 1.682, 14.042], [9.236, 3.106, 22.184], [0.481, 0.521, 21.085], [5.738, 4.357, 20.599], [0.486, 1.955, 22.613], [4.724, 1.703, 16.672], [9.498, 6.848, 16.957], [3.974, 8.77, 18.461], [9.23, 8.35, 22.178], [9.118, 7.68, 18.672], [3.977, 9.639, 22.553], [7.481, 7.197, 22.606], [4.212, 0.802, 18.978], [5.561, 6.854, 16.935], [3.873, 6.325, 19.026], [7.483, 6.441, 19.06], [7.482, 5.766, 21.079], [3.97, 10.33, 17.118], [1.344, 6.285, 14.899], [2.264, 6.904, 17.03], [5.943, 7.794, 18.684], [9.697, 0.857, 17.334], [2.188, 7.828, 18.837], [3.979, 7.199, 22.605], [3.982, 4.394, 22.551], [2.973, 2.627, 15.87], [0.581, 10.227, 16.664], [0.477, 9.64, 22.55], [3.98, 5.768, 21.079], [7.838, 4.46, 14.793], [7.164, 3.659, 16.443], [7.486, 1.953, 22.62], [3.982, 0.521, 21.091], [0.483, 4.396, 22.547], [3.978, 5.574, 17.209], [5.736, 9.608, 20.601], [2.232, 6.888, 20.781], [5.736, 3.103, 22.186], [2.234, 1.635, 20.797], [7.546, 8.847, 18.296], [5.731, 6.881, 20.789], [5.466, 9.428, 16.136], [2.229, 9.611, 20.595], [9.234, 4.36, 20.596], [2.235, 3.107, 22.182], [5.735, 1.632, 20.804], [5.861, 7.862, 15.03], [7.358, 1.85, 18.674], [9.232, 1.636, 20.8], [7.483, 0.518, 21.092], [0.572, 6.306, 18.945], [4.755, 4.028, 17.998], [7.347, 6.484, 14.874], [2.231, 8.351, 22.175], [0.265, 0.529, 14.684], [5.464, 2.314, 18.502], [0.481, 5.77, 21.074], [7.486, 4.394, 22.554], [9.226, 9.611, 20.599], [8.656, 2.551, 17.279], [0.496, 5.404, 16.967], [0.482, 7.2, 22.601], [0.766, 4.667, 13.812], [9.689, 5.14, 14.94], [0.16, 9.262, 13.597], [2.355, 4.35, 16.823], [4.035, 3.918, 14.529], [1.783, 8.586, 13.592], [9.685, 8.033, 13.15], [10.347, 8.79, 15.364], [2.342, 7.688, 15.077], [9.994, 3.904, 17.663], [9.257, 7.128, 14.994]]}, "structure_after_r2SCAN": {"cell_angstrom": [10.5, 10.5, 28.0], "elements": "O O Si O Si O O O O O Si Si O O O O O O O Si O O Si O O O O O Si O O O O Si O Si O Si O O Si O O O Si O O O Si O Si Si Si Si Si O O O O O O O O O Si Si Si Si O Si O Si O O O Hf O O O O O O O Hf Hf O O O O O Hf Hf O O O O O O Hf Hf O O Hf O Hf O O Hf Hf O Hf Hf O O Hf O Hf O O Hf O O O O O O Hf O Hf O O Hf O O O Hf O Hf Hf O O Hf Hf O Mg O V O O O O O V O Mg", "tags": "11101100100001111100010011001010101110101001101101000000001100000111111121221212111222211121221111211111122112211222122221212222112211121122211211111111111", "positions_angstrom": [[2.442, 3.78, 12.427], [10.211, 4.666, 9.625], [2.16, 0.574, 9.643], [2.556, 7.418, 8.849], [10.376, 1.396, 11.476], [9.065, 2.282, 14.966], [2.048, 0.667, 8.022], [3.734, 3.728, 6.089], [1.693, 9.544, 9.964], [0.396, 8.59, 7.805], [4.088, 7.032, 8.499], [5.14, 9.681, 6.97], [4.251, 5.845, 7.412], [10.333, 10.374, 12.009], [5.217, 0.139, 12.13], [7.56, 3.937, 12.784], [0.192, 7.289, 10.046], [0.745, 5.461, 11.819], [7.866, 5.01, 7.7], [4.957, 4.532, 6.773], [5.914, 10.472, 8.172], [8.265, -0.005, 9.329], [1.022, 4.642, 8.663], [4.654, 8.32, 7.709], [6.351, 1.546, 10.347], [6.502, 9.009, 10.428], [7.579, 8.41, 8.0], [7.849, 2.363, 8.439], [10.532, 1.954, 14.331], [9.134, 9.117, 5.928], [10.543, 2.425, 12.743], [1.551, 3.405, 7.751], [7.087, 4.244, 10.095], [1.189, 8.236, 9.153], [6.788, 8.757, 13.186], [10.108, 5.921, 10.691], [4.66, 8.126, 11.936], [7.139, 3.821, 8.519], [3.385, 6.012, 11.732], [9.204, 5.132, 5.557], [2.257, 4.979, 11.351], [6.347, 9.361, 5.894], [3.873, 10.435, 6.297], [2.248, 4.781, 9.749], [5.894, 9.191, 11.939], [7.524, 7.031, 5.813], [6.063, 5.87, 11.953], [1.093, 1.556, 10.395], [2.306, 0.413, 6.439], [3.658, 0.978, 10.161], [7.704, 5.474, 6.151], [7.001, 9.549, 8.995], [0.225, 5.644, 5.944], [2.143, 3.384, 6.209], [7.676, 8.526, 6.375], [5.615, 3.677, 7.99], [6.231, 4.824, 5.745], [2.024, 1.841, 5.705], [4.978, 6.627, 9.749], [8.996, 1.932, 10.83], [0.423, 7.21, 5.488], [0.58, 5.734, 7.538], [1.295, 9.807, 5.773], [1.266, 4.502, 5.38], [0.193, 8.676, 6.213], [4.798, 6.647, 11.344], [7.342, 4.929, 11.539], [7.868, 1.484, 9.79], [8.646, 5.913, 11.322], [3.757, 3.06, 13.217], [4.713, 2.745, 11.934], [4.945, 1.36, 11.116], [9.421, 6.715, 20.299], [0.737, 8.742, 17.913], [7.672, 9.467, 22.072], [5.924, 8.178, 21.693], [4.048, 6.97, 14.402], [2.426, 4.195, 20.109], [2.673, 9.054, 15.67], [4.175, 1.785, 22.131], [2.416, 0.826, 16.662], [1.14, 2.931, 14.961], [3.274, 1.732, 13.95], [9.428, 2.936, 21.697], [0.673, 0.351, 20.598], [5.929, 4.186, 20.112], [0.677, 1.785, 22.126], [5.027, 1.381, 16.174], [9.645, 6.753, 16.565], [4.163, 8.563, 18.082], [9.422, 8.179, 21.691], [9.288, 7.594, 18.275], [4.169, 9.469, 22.067], [7.673, 7.027, 22.119], [4.479, 0.645, 18.494], [5.735, 6.528, 16.501], [4.045, 6.058, 18.52], [7.67, 6.293, 18.583], [7.673, 5.596, 20.592], [4.201, 10.116, 16.724], [1.396, 6.192, 14.491], [2.45, 6.797, 16.551], [6.129, 7.614, 18.185], [10.091, 0.739, 17.198], [2.387, 7.641, 18.403], [4.17, 7.029, 22.118], [4.173, 4.224, 22.064], [3.152, 2.52, 15.849], [0.832, 10.066, 16.341], [0.669, 9.47, 22.063], [4.172, 5.598, 20.592], [7.91, 4.231, 14.731], [7.196, 3.331, 16.403], [7.677, 1.783, 22.134], [4.174, 0.351, 20.605], [0.675, 4.226, 22.06], [4.043, 5.378, 16.677], [5.927, 9.437, 20.114], [2.424, 6.717, 20.295], [5.928, 2.933, 21.699], [2.426, 1.465, 20.31], [7.722, 8.704, 17.848], [5.923, 6.711, 20.302], [5.724, 9.068, 15.915], [2.421, 9.441, 20.109], [9.426, 4.19, 20.109], [2.426, 2.937, 21.695], [5.926, 1.462, 20.317], [6.012, 7.593, 14.687], [7.558, 1.417, 18.372], [9.424, 1.465, 20.313], [7.675, 0.348, 20.606], [0.756, 6.144, 18.511], [4.504, 3.575, 17.323], [7.507, 6.25, 14.587], [2.422, 8.181, 21.688], [0.446, 0.41, 14.437], [5.737, 2.136, 17.932], [0.672, 5.6, 20.587], [7.678, 4.223, 22.067], [9.417, 9.44, 20.112], [8.867, 2.269, 17.12], [0.524, 5.21, 16.658], [0.674, 7.03, 22.114], [0.827, 4.423, 13.619], [9.767, 4.9, 14.724], [0.228, 9.143, 13.313], [2.32, 4.278, 16.565], [4.191, 4.003, 14.476], [1.868, 8.512, 13.253], [9.798, 7.888, 12.822], [10.43, 8.681, 15.035], [2.463, 7.528, 14.695], [10.012, 3.783, 17.436], [9.42, 6.936, 14.624]]}, "run_times": ["melt and quench of 2 cells with the learned potential PET-MAD, 64 runs (155 atoms): 1,816 to 5,618 s each on 4 vCPUs (AMD EPYC, Intel Xeon).", "r²SCAN relaxation, 128 runs (155 atoms): 90 to 798 s each on 16 vCPUs (AMD EPYC, Intel Xeon).", "HSE06 single point, 4 runs (155 atoms): 434 to 780 s each on 16 vCPUs (AMD EPYC)."]}